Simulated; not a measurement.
{"formula": "PbTaSe2", "space_group": "P-6m2", "property": "sound speeds, the Debye temperature, and rough estimates of the thermal conductivity", "method": {"name": "Christoffel's equation for sound, starting from the crystal as relaxed in optB86b-vdW", "program": "VASP 6.6.1", "run_in": "optB86b-vdW", "by_quantity": ["Debye temperature, longitudinal speed of sound, transverse speed of sound: optB86b-vdW, from the elastic constants"], "in_general": "The elastic constants, from strained cells in the ground state's own method, give the speeds and the Debye temperature. Cahill's model gives the conductivity of a glass, and Slack's formula a rough one for the crystal, with no scattering calculated and the anharmonicity guessed from Poisson's ratio. In our test on 51 measured crystals, with r²SCAN's elastic constants, Slack's was typically off by a factor of 2.6, either way. The ground state's own program gives the stresses. Our own scripts fit the elastic constants to them, and apply the published formulas."}, "values": {"longitudinal_sound_speed_of_a_polycrystal_in_km/s": 3.17, "shear_sound_speed_of_a_polycrystal_in_km/s": 1.52, "Debye_mean_of_the_sound_speeds_in_km/s": 1.47, "highest_sound_speed_in_any_direction_in_km/s": 4.12, "lowest_sound_speed_in_any_direction_in_km/s": 0.68, "acoustic_impedance_of_a_polycrystal_in_MRayl": 29.6, "Debye_temperature_from_the_elastic_constants_in_K": 151, "least_lattice_thermal_conductivity_at_300_K_by_Cahill's_model_in_W/(m_K)": 0.4, "lattice_thermal_conductivity_at_300_K_by_Slack's_formula_in_W/(m_K)": null}, "structure": {"cell": {"a": 3.452, "c": 9.421}, "sites": [["Pb", "1a", 0, 0, 0], ["Ta", "1d", "1/3", "2/3", 0.5], ["Se", "2g", 0, 0, 0.3232]], "relaxed_in": "optB86b-vdW", "starting_structure": "a measured one from the Crystallography Open Database"}, "notes_on_the_results": {"notes": ["Sound, from the elastic constants by VASP's optB86b-vdW: in a polycrystal 3.17 km/s lengthwise and 1.52 in shear, from a bulk modulus of 65.4 GPa, a shear modulus of 21.5 GPa and a density of 9.33 g/cm³. Its acoustic impedance is 29.6 MRayl.", "The three waves' speeds in km/s are 3.75, 2.22 and 0.68 along a; 4.12, 0.68 and 0.68 along c. Over all directions they range from 0.68 to 4.12.", "Debye temperature: 151 K, from a mean speed of 1.47 km/s, which is over the single crystal's directions and weights the slowest waves most.", "Cahill's model gives 0.40 W/(m K) at 300 K for the conductivity that its lattice would have as a glass, which is roughly the least that it could have.", "In optB86b-vdW it is a metal, whose electrons carry and scatter heat, so Slack's estimate is left out."]}, "run_times": {"this_calculation": ["The learned potential PET-OMat, finite-difference Hessian to precondition DFT's relaxation, 4 runs (4 atoms): 8 s each on 4 vCPUs (Intel Xeon), summing to 32 s.", "VASP, optB86b-vdW relaxation in a fixed cell for the elastic constants, 4 runs (4 atoms, 3,528 k-points): from 3.9 min (3 steps) to 21 min (4 steps) on 16 vCPUs, summing to 48 min.", "Together these used 13 vCPU-hours."]}}